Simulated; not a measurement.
{"formula": "MgZrIr2", "space_group": "P4/mmm", "property": "plasma frequency and Fermi velocity", "method": {"name": "r²SCAN", "program": "The DFT code and BoltzTraP2 26.3.1", "known_error": "In our tests on 28 metals, its plasma frequencies missed the measured ones by 13% in the median and were mostly too high, most of all in the magnets Fe and FeSn, at 1.7 and 2.6 times the measured."}, "notes": ["BoltzTraP2 interpolated the bands from 720 irreducible k-points. The sums over the Fermi surface are at 300 K, without spin–orbit coupling. The plasma frequency is Drude's, unscreened. All electrons are taken to have one mean free path λ, which isn't calculated. Correlations that make electrons heavier are left out."], "structure": {"cell": {"a": 4.405, "c": 3.349}, "sites": [["Mg", "1a", 0, 0, 0], ["Zr", "1c", 0.5, 0.5, 0], ["Ir", "2e", 0, 0.5, 0.5]], "relaxed_in": "r²SCAN", "starting_structure": "a calculated one from the Open Quantum Materials Database"}, "values": {"plasma_frequency_eV": 3.39, "rms_fermi_velocity_1e5_m_per_s": 6.19, "resistivity_times_mean_free_path_1e-16_ohm_m2": 30.0, "lowest_plasma_frequency_eV": 3.07, "highest_plasma_frequency_eV": 3.96, "resistivity_times_mean_free_path_along_best_axis_1e-16_ohm_m2": 19.5, "resistivity_times_mean_free_path_along_worst_axis_1e-16_ohm_m2": 41.0}, "ground_state": {"method": "r²SCAN", "program": "dft", "energy_above_hull_meV_per_atom": 38, "magnetic_order": "none"}, "notes_on_the_results": {"notes": ["The plasma frequency is 3.07 eV in the ab plane and 3.96 along c, with a root mean square of 3.39. On their own k-mesh, these sums have 0.19 states per eV and atom at the Fermi level.", "The resistivity times λ is 41.0 × 10⁻¹⁶ Ω m² in the ab plane and 19.5 along c, with a harmonic mean of 30.0.", "The remaining notes are on the crystal's structure and ground state.", "The crystal lies 38 meV per atom above another structure of this formula, one from the Materials Project in space group Fm-3m."]}, "run_times": {"this_property": ["r²SCAN single point with band energies, 5 runs (4 atoms, 686 k-points): from 13 s (bands at 120 k-points) to 22 s (bands at 720 k-points) on 4 vCPUs, summing to 87 s.", "BoltzTraP2, band interpolation and Boltzmann transport, 3 runs (4 atoms, 6 bands): from 10 s (294 irreducible k-points) to 12 s (120 irreducible k-points) on 4 vCPUs (AMD EPYC), summing to 32 s.", "Together these used 7.9 vCPU-minutes."]}}